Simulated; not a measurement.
{"formula": "C6H8CaO7", "space_group": "C2/m", "property": "band gap under pressure", "method": {"name": "r²SCAN+rVV10, from cells of slightly less and more volume with the shape and atoms relaxed, at 0 K", "program": "dft", "known_error": "In our tests of r²SCAN on nine mostly stiff crystals without moments, the gap's dE/d ln V was on average 1.0 eV from the measured one and its dE/dP 7 meV per GPa, though a soft crystal's error per GPa can be many times that."}, "notes": ["The remaining notes are on the crystal's structure and ground state.", "The gap in r²SCAN+rVV10 is typically 20 to 30% too narrow, by our tests."], "caution": "Some of these results are doubtful; see the notes after them.", "values": {"gap_slope_with_pressure_meV_per_GPa": -15.0, "gap_slope_with_log_volume_eV": 0.25, "least_direct_gap_slope_with_log_volume_eV": 0.25, "hydrostatic_bulk_modulus_GPa": 16.9}, "structure": {"cell": {"a": 14.015, "b": 7.235, "c": 8.64, "beta": 107.43}, "sites": [["Ca", "4i", 0.2253, 0, 0.0886], ["H", "4g", 0, 0.1502, 0], ["H", "4h", 0, 0.1496, 0.5], ["H", "4i", 0.055, 0, 0.2539], ["H", "4i", 0.1626, 0, 0.3838], ["H", "8j", 0.1183, 0.1093, 0.7702], ["H", "8j", 0.2359, 0.1068, 0.6391], ["C", "4g", 0, 0.2992, 0], ["C", "4h", 0, 0.2994, 0.5], ["C", "8j", 0.0806, 0.3945, 0.6028], ["C", "8j", 0.0895, 0.3945, 0.0262], ["O", "4i", 0.098, 0, 0.8206], ["O", "4i", 0.1261, 0, 0.2669], ["O", "4i", 0.2449, 0, 0.577], ["O", "8j", 0.1553, 0.3183, 0.7023], ["O", "8j", 0.1739, 0.3194, 0.0486]], "relaxed_in": "r²SCAN+rVV10", "starting_structure": "a measured one from the Crystallography Open Database"}, "ground_state": {"method": "r²SCAN+rVV10", "program": "dft", "energy_above_hull_meV_per_atom": 164, "band_gap_eV": 1.57, "magnetic_order": "none"}, "notes_on_the_results": {"notes": ["With 2% less and more volume (steps of 0.02 in ln V), and the shape and atoms relaxed, the pressure changes by +0.35 and −0.32 GPa, which is a bulk modulus of 16.9 GPa. Each 1% of volume changes a by 0.22%, b by 0.00% and c by 0.97%, and the angles too.", "The r²SCAN+rVV10 gap changes by −9 meV when squeezed and by +1 meV when stretched, so dE/d ln V is 0.25 eV and dE/dP is −15.0 meV per GPa. The two sides differ, so that slope is rough.", "The gap stays direct, so the least direct gap has nearly the same slope.", "In this method a strain lowers the structure's energy, so it is mechanically unstable, and these results are for it with its symmetry kept.", "A slope of under 1 eV in the volume is within the method's error, so even its sign is unsure."]}, "run_times": {"this_property": ["r²SCAN+rVV10 relaxation in a fixed cell, 7 runs (44 atoms, 100 k-points): from 14 s (1 step) to 39 s (6 steps) on 16 vCPUs (AMD EPYC), summing to 3.5 min.", "r²SCAN+rVV10 single point with band energies, 3 runs (44 atoms, 30 k-points, bands at 32 k-points): 10 to 14 s each on 16 vCPUs (AMD EPYC), summing to 37 s.", "Together these used 65 vCPU-minutes."]}}